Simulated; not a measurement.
{"formula": "MgZrIn2", "space_group": "I4/mmm", "property": "relaxed structure and formation energy", "method": {"name": "r²SCAN", "program": "dft", "known_error": "On alloys and other crystals with few anions or none in our tests, it missed measured formation enthalpies by 0.05 eV per atom and volumes by 1.5% on average. Its competing phases and elements may have used any of our builds. Put on one zero, their energies agreed within 0.13 meV per atom in nine of ten, but about one magnetic run in fifty ended in another state."}, "notes": ["A learned potential took the relaxation's first steps, and DFT finished it. No distortion of lower symmetry was looked for, except any that an order of spins or orbitals brings, so the crystal may be unstable against one.", "The hull is built from a list of measured and predicted phases of these elements, in the same method. Most of those were relaxed by a learned potential and then loosely by DFT, which in a few left the potential's cell as it was.", "In our tests the cohesive energies of 22 transition metals missed by 0.4 eV per atom on average, and a compound carries its elements' errors in proportion.", "The states at the Fermi level are averaged over about 0.1 eV.", "A label such as In1 counts that element's sites, in the structure's order.", "The formation energy is relative to hcp Mg, ω-Zr (lower in r²SCAN than its usual form) and tetragonal In."], "structure": {"cell": {"a": 4.276, "c": 19.291}, "sites": [["Mg", "4c", 0, 0.5, 0], ["Zr", "4e", 0, 0, 0.1236], ["In", "4d", 0, 0.5, 0.25], ["In", "4e", 0, 0, 0.3877]], "relaxed_in": "r²SCAN", "before_relaxation": {"source": "a calculated one, made by putting other elements into a structure from the Materials Project or the Crystallography Open Database and relaxing it with the learned potential PET-OMat", "space_group": "I4/mmm", "cell": {"a": 4.33, "c": 19.056}, "sites": [["Mg", "4c", 0, 0.5, 0], ["Zr", "4e", 0, 0, 0.1232], ["In", "4d", 0, 0.5, 0.25], ["In", "4e", 0, 0, 0.3857]]}}, "values": {"formation_energy_eV_per_atom": -0.277, "energy_above_hull_meV_per_atom": 97, "cohesive_energy_eV_per_atom": 3.33, "band_gap_eV": 0.0, "states_at_fermi_level_per_eV_per_atom": 0.49, "unenhanced_sommerfeld_coefficient_mJ_per_K2_per_mol_of_atoms": 1.15, "density_g_per_cm3": 6.5, "volume_Å3_per_atom": 22.04, "magnetic_order": "none", "dimensions_of_bonding": 3, "is_polar": false, "nearest_neighbours_Å": {"In–In": 3.02, "Mg–Mg": 3.02, "Zr–In": 3.03}, "neighbours": {"Mg": "4 Mg at 3.02 Å, 4 In at 3.04 Å and 4 Zr at 3.20 Å [cuboctahedron]", "Zr": "8 In (4 at 3.03 and 4 at 3.24 Å) and 4 Mg at 3.20 Å [cuboctahedron]", "In1": "8 In (4 at 3.02 and 4 at 3.41 Å) and 4 Zr at 3.24 Å [cuboctahedron]", "In2": "4 Zr at 3.03 Å, 4 Mg at 3.04 Å and 4 In at 3.41 Å [cuboctahedron]"}, "lowest_mixture_of_other_formulas": [{"formula": "Mg3Zr2In3", "space_group": "Pmmm", "share_of_atoms": 0.4, "formation_energy_eV_per_atom": -0.338, "structure_is_by_analogy": true}, {"formula": "ZrIn2", "space_group": "I4_1/amd", "share_of_atoms": 0.3, "formation_energy_eV_per_atom": -0.4, "structure_is_from": "the Materials Project"}, {"formula": "Mg2ZrIn3", "space_group": "Cmmm", "share_of_atoms": 0.3, "formation_energy_eV_per_atom": -0.287, "structure_is_from": "Alexandria"}], "energy_above_that_mixture_meV_per_atom": 64}, "notes_on_the_results": {"notes": ["The crystal lies 97 meV per atom above another structure of this formula, one from Alexandria in space group P4/mmm. That structure has a formation energy of −0.374 eV per atom and 21.4 Å³ per atom, and is listed with 4 atoms in its primitive cell. On its own mesh of k-points, that structure's gap is zero in r²SCAN.", "No lower state came from starting with parallel or opposed spins."]}, "run_times": {"relaxation_and_ground_state": ["The learned potential PET-MAD, first guess at the structure, which DFT may not use (8 atoms): 10 s on 4 vCPUs (AMD EPYC).", "r²SCAN single point, 8 runs: from 7 s (8 atoms, 200 k-points, light settings) to 23 s (16 atoms, 100 k-points, spin-polarised, light settings) on 4 vCPUs (AMD EPYC), summing to 1.8 min.", "r²SCAN single point, 3 runs (16 atoms, 100 k-points, spin-polarised, light settings): 10 to 12 s each on 16 vCPUs (AMD EPYC), summing to 33 s.", "r²SCAN relaxation (8 atoms, 243 k-points, 5 steps): 17 s on 4 vCPUs (AMD EPYC).", "r²SCAN relaxation (8 atoms, 512 k-points, 4 steps): 11 s on 16 vCPUs (AMD EPYC).", "r²SCAN single point with band energies (8 atoms, 243 k-points, bands at 127 k-points): 15 s on 4 vCPUs (AMD EPYC).", "Together these used 22 vCPU-minutes."]}}